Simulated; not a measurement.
{"step": "H2* → 2 H*", "face": "θ-CuAl₂(101)", "about": "Part of a network of reactions for the thermal atomic layer deposition of CuAl2 on itself. The slab was cut from the crystal at rev-vdW-DF2's lattice (a = 6.044, c = 4.870 Å), and is 6.3 Å thick, with its lowest 42% of atoms held and Al and Cu outermost. In rev-vdW-DF2 its surface energy is 20% above that of the lowest face that was tried, (001), at chemical potentials midway between those of the film's equilibria with its two neighbouring solids. In rev-vdW-DF2's tests of this slab with Cl, CO and an adatom, a finer k-mesh than the energies' moved an energy of adsorption by up to 0.03 eV (2.5%), a wider cell (where the site was the same) by 0.01 eV (1.1%), and more held layers by 0.11 eV (10.4%), where the percentages are of those energies' mean size. By rev-vdW-DF2's static energies this ending would take up more Al even at the film's Al-poor limit, so a lone fragment here binds to a face that would probably be partly covered. The film is taken to be this form of the crystal, though it may grow in another, or be amorphous.", "method": "Plane-wave PAW DFT in our DFT code. rev-vdW-DF2 made the structures and vibrations, from starts that learned potentials proposed, and r²SCAN+rVV10, optB88-vdW and RPBE are single points on those structures. optB88-vdW is close kin to rev-vdW-DF2, so their agreement shows little, and RPBE has no dispersion, so it binds large fragments too weakly. A star marks what is adsorbed. Each fragment is alone in its cell on a clean face, where a film that grows is crowded and rough. Energies are electronic, with no zero-point energy unless they say so. The slab is Al48Cu24, with its lowest 30 atoms held, in a cell of 1.41 nm² by 22.5 Å, with a dipole correction. Its k-mesh is 2×2 shifted for structures and 3×3 shifted for energies, which are extrapolated from a Gaussian smearing of 0.2 eV. Each energy had a search for lower electronic states. rev-vdW-DF2's also tested for a magnet, and the other methods have spin only where it found one. Wavenumbers are with the slab held still, so by the reduced mass the stretch of a bond to one of its atoms is too low, by up to about half where that atom is much the lighter. Reactants and products are each at their lowest found, and apart, from runs that aren't among those timed here. For a metal complex that any cycle doses, a whole silane, H2, O2, O3 and N2O, that is only among the forms in which it lands from the gas. Free molecules and solids were relaxed in rev-vdW-DF2 too, in cells and meshes of their own, and each method has one cutoff for them and the slab. Atoms count as bonded within 1.22 times the sum of their covalent radii plus 0.1 Å, and hollows of different stacking aren't told apart.", "search": "The learned potential PET-MAD began 18 scans and 40 guesses with the bonds half made, and refined the lowest, which it also tried at 24 other places. Another learned potential climbed from 32 copies of the lowest tops. DFT tried 3 of the lowest paths, and a lower one may exist. Moves between sites and conformers are taken to be faster than the step. One calculator jumped between all these structures, which is the likely cause of any warning on its trajectory's energy.", "known_errors": ["Against 15 barriers of small molecules on Ru, Rh, Ir and NiAl, derived from measurements (three are those of functionals that match molecular beams, one of them RPBE), the mean absolute error was 0.41 eV (46% of the mean size) in rev-vdW-DF2, 0.50 (55%) in r²SCAN+rVV10, 0.35 (39%) in optB88-vdW and 0.16 (18%) in RPBE. On average rev-vdW-DF2 put the 7 from the gas 0.56 eV (77%) too low, the 5 splittings on the surface 0.29 eV (31%) too low and the 3 recombinations 0.28 eV (22%) too high. In rev-vdW-DF2, 29 differences between them of over 0.2 eV (0.87 on average) were 58% off, and 86% had the right sign. So rev-vdW-DF2 missed our pass mark (0.2 eV and 25%, with differences under 50% off and 85% right in sign). RPBE met it. Trends between faces are barely tested. No measured case had a halogen, a precursor or a large ligand, or was on Mo or a silicide.", "A random 162 steps were searched again on PET-MAD alone, about three times as hard and from another seed. In rev-vdW-DF2 its top was over 0.1 eV lower (about 14% of a typical barrier) in 24, and that much higher in 11. Only 10 of the lower ones were converged saddles that lead to the products, and those were at most 0.5 eV lower.", "As a test of the program alone, VASP made r²SCAN+rVV10 single points on the same structures for 1099 steps of smaller fragments without spin. Its barriers differed from our DFT code's by a mean 0.004 eV (0.6% of their mean size), and by at most 0.03."], "outcome": "The top is a saddle that was converged on DFT's forces, with a negative curvature along its mode. DFT relaxations from its two sides gave the structures before and after it. Those could stop at 0.05 eV/Å, so either may be a shelf and no true minimum.", "top_above_the_reactants_eV": {"rev-vdW-DF2": 0.68, "r²SCAN+rVV10": 0.42, "optB88-vdW": 0.79, "RPBE": 0.83, "range": "0.41 eV, 60% of their mean size (0.37 eV without RPBE)"}, "top_above_the_free_molecule_eV": {"rev-vdW-DF2": 0.64, "r²SCAN+rVV10": 0.39, "optB88-vdW": 0.73, "RPBE": 0.83, "range": "0.44 eV, 68% of their mean size (0.34 eV without RPBE)", "signs": "agree"}, "reaction_energy_eV": {"rev-vdW-DF2": -0.45, "r²SCAN+rVV10": -0.78, "optB88-vdW": -0.41, "RPBE": -0.34, "range": "0.44 eV, 89% of their mean size (0.37 eV without RPBE)", "signs": "agree"}, "rates": {"about": "By transition-state theory, at kT/h over the highest in free energy of the top and the two sides, with no tunnelling, diffusion or count of equivalent paths. Where two fragments meet, a constant is per site, and is to be multiplied by both coverages. The adsorbate's atoms vibrate harmonically on a rigid slab, with imaginary modes and those under 50 cm⁻¹ raised to that, which understates the entropy of what is loosely bound.", "°C": [200, 300, 400], "forward": {"rev-vdW-DF2_zero_point_change_to_the_top_eV": -0.03, "rev-vdW-DF2_prefactor_over_the_top_at_300_°C_per_s": "2.1e+10", "log10_rate_constant_per_s": {"rev-vdW-DF2": [3.5, 4.6, 5.3], "r²SCAN+rVV10": [6.2, 6.8, 7.3], "optB88-vdW": [2.3, 3.6, 4.5], "RPBE": [2.0, 3.3, 4.3], "range": [4.2, 3.5, 3.0], "range_without_RPBE": [3.9, 3.2, 2.8]}}, "backward": {"rev-vdW-DF2_zero_point_change_to_the_top_eV": -0.07, "rev-vdW-DF2_prefactor_over_the_top_at_300_°C_per_s": "1.8e+13", "log10_rate_constant_per_s": {"rev-vdW-DF2": [1.8, 3.9, 5.3], "r²SCAN+rVV10": [1.1, 3.3, 4.8], "optB88-vdW": [1.1, 3.3, 4.9], "RPBE": [1.5, 3.6, 5.1], "range": [0.7, 0.6, 0.5], "range_without_RPBE": [0.7, 0.6, 0.5]}}, "from_the_gas": {"about": "Of an ideal gas that is trapped at every collision, and then either leaves or takes this step, on 15 sites a nm².", "collisions_per_site_and_s_at_10_Pa": [57000.0, 52000.0, 48000.0], "log10_chance_per_collision": {"rev-vdW-DF2": [-8.0, -6.9, -6.0], "r²SCAN+rVV10": [-5.4, -4.7, -4.2], "optB88-vdW": [-9.1, -7.7, -6.8], "RPBE": [-10.1, -8.6, -7.5], "range": [4.7, 3.9, 3.3], "range_without_RPBE": [3.7, 3.0, 2.6]}}}, "in_rev-vdW-DF2": {"apart": {"H2*": "no bond to the slab", "H*": "H to 1 Al and 1 Cu"}, "along_the_path": {"before": {"eV_against_the_top_on_the_structures_mesh": -0.67, "parting_H1–H2_Å": 0.75, "bonded": "no bond to the slab"}, "top": {"eV_against_the_top_on_the_structures_mesh": 0.0, "parting_H1–H2_Å": 1.23, "bonded": "H to 1 Cu (×2)"}, "after": {"eV_against_the_top_on_the_structures_mesh": -0.78, "parting_H1–H2_Å": 2.51, "bonded": "H to 1 Al and 1 Cu (×2)"}}, "at_the_top": {"bonds_to_the_slab_Å": {"H1–Cu(s)": [1.63], "H2–Cu(s)": [1.56]}, "bader_charge_e": -0.42, "bader_charges_e": {"H1": -0.3, "H2": -0.12}, "work_function_eV": {"clean": 4.6, "with_it": 4.51}, "d_band_centre_of_the_bonded_atoms_when_clean_eV": -3.3, "largest_move_of_a_slab_atom_Å": 0.17, "wavenumbers_cm-1": "1198i 240 416 580 1387 1673", "structure_Å": "H1 0.00 0.00 1.09; H2 0.90 -0.83 1.24; Cu(s) 0.45 -0.80 -0.25"}}, "run_times": ["a search for a fragment's poses with the learned potential PET-MAD, 2 runs (74 atoms): 101 to 130 s each on 16 vCPUs (AMD EPYC).", "a search for a step's saddles with the learned potential PET-MAD (74 atoms): 781 s on 16 vCPUs (AMD EPYC).", "rev-vdW-DF2 search for a saddle and its ends in our DFT code, with the learned potential PET-MAD choosing the steps, 2 runs (74 atoms): 367 to 395 s each on 16 vCPUs (AMD EPYC, Intel Xeon).", "rev-vdW-DF2 relaxation of a slab in our DFT code (72 atoms): 53 s on 16 vCPUs (Intel Xeon).", "rev-vdW-DF2 single point on a slab in our DFT code, with a search for lower electronic states, 3 runs (72 to 74 atoms): 18 to 276 s each on 16 vCPUs (AMD EPYC, Intel Xeon).", "r²SCAN+rVV10 single point on a slab in our DFT code, with a search for lower electronic states, 2 runs (72 to 74 atoms): 143 to 152 s each on 16 vCPUs (Intel Xeon).", "optB88-vdW single point on a slab in our DFT code, with a search for lower electronic states, 2 runs (72 to 74 atoms): 28 to 33 s each on 16 vCPUs (AMD EPYC).", "RPBE single point on a slab in our DFT code, with a search for lower electronic states, 2 runs (72 to 74 atoms): 21 to 41 s each on 16 vCPUs (AMD EPYC).", "searches for saddles and their ends with a learned potential, and not DFT (74 atoms): 14 s on one shared H100.", "rev-vdW-DF2 force constants of an adsorbate by finite differences in our DFT code (74 atoms): 100 s on 16 vCPUs (AMD EPYC)."]}